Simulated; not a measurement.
{"formula": "CeCo2P2", "space_group": "I4/mmm", "property": "magnetic moments under pressure", "method": {"name": "r²SCAN, from cells of slightly less and more volume with the shape and atoms relaxed, at 0 K", "program": "dft", "known_error": "In our tests of r²SCAN on three strongly magnetic metals, the net moment's fall with pressure was within 12% of the measured one in two of them, but three times too small in YFe₂, and in 29 crystals whose d ln m/d ln V was 1 or more, another meta-GGA found no magnetic order in half, and typically differed by a factor of two in the rest."}, "notes": ["The remaining notes are on the crystal's structure and ground state.", "r²SCAN leaves the 4f electron of trivalent Ce at the Fermi level, which can make an insulator a metal. A partly filled 4f shell has several states in r²SCAN, and a calculation can end in one that is up to 0.1 eV per atom above the lowest.", "r²SCAN can give a metal moments that are too large, or that the real one lacks, and can choose the wrong order."], "caution": "The crystal's structure or ground state is in some doubt; see the notes after the results.", "structure": {"cell": {"a": 3.901, "c": 9.407}, "sites": [["Ce", "2a", 0, 0, 0], ["Co", "4d", 0, 0.5, 0.25], ["P", "4e", 0, 0, 0.3693]], "relaxed_in": "r²SCAN", "starting_structure": "a calculated one from the Materials Project"}, "values": {"log_moment_slope_with_log_volume": 2.28, "hydrostatic_bulk_modulus_GPa": 137}, "ground_state": {"method": "r²SCAN", "program": "dft", "energy_above_hull_meV_per_atom": 0, "magnetic_order": "antiferromagnetic"}, "notes_on_the_results": {"notes": ["With 2% less and more volume (steps of 0.02 in ln V), and the shape and atoms relaxed, in the same magnetic order, the pressure changes by +2.92 and −2.55 GPa, which is a bulk modulus of 137 GPa. Each 1% of volume changes a by 0.28% and c by 0.43%.", "The integral of the spin density's size, which is 0.58 μB per atom, changes by −4.92% when squeezed and by +4.20% when stretched, so d ln m/d ln V is 2.28.", "The remaining notes are on the crystal's structure and ground state.", "The ground state's bands, in r²SCAN, touch or overlap only slightly, and that functional can close a real gap."]}, "run_times": {"this_property": ["r²SCAN relaxation in a fixed cell, 7 runs (10 atoms, 600 k-points, spin-polarised): from 2.2 min (2 steps) to 3.2 min (5 steps) on 16 vCPUs (AMD EPYC), summing to 18 min."]}}